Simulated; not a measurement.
{"formula": "ZnGeAs2", "space_group": "I-42d", "property": "sound speeds, the Debye temperature, and rough estimates of the thermal conductivity", "method": {"name": "Christoffel's equation for sound, starting from the crystal as relaxed in r²SCAN+D4", "program": "dft", "run_in": "r²SCAN+D4", "by_quantity": ["Debye temperature, longitudinal speed of sound, transverse speed of sound: r²SCAN+D4, from the elastic constants"], "in_general": "The elastic constants, from strained cells in the ground state's own method, give the speeds and the Debye temperature. Cahill's model gives the conductivity of a glass, and Slack's formula a rough one for the crystal, with no scattering calculated and the anharmonicity guessed from Poisson's ratio. In our test on 51 measured crystals, with r²SCAN's elastic constants, Slack's was typically off by a factor of 2.6, either way. The ground state's own program gives the stresses. Our own scripts fit the elastic constants to them, and apply the published formulas."}, "values": {"longitudinal_sound_speed_of_a_polycrystal_in_km/s": 4.95, "shear_sound_speed_of_a_polycrystal_in_km/s": 2.88, "Debye_mean_of_the_sound_speeds_in_km/s": 3.17, "highest_sound_speed_in_any_direction_in_km/s": 5.27, "lowest_sound_speed_in_any_direction_in_km/s": 2.37, "acoustic_impedance_of_a_polycrystal_in_MRayl": 26.6, "Debye_temperature_from_the_elastic_constants_in_K": 336, "least_lattice_thermal_conductivity_at_300_K_by_Cahill's_model_in_W/(m_K)": 0.7, "lattice_thermal_conductivity_at_300_K_by_Slack's_formula_in_W/(m_K)": 9.5}, "structure": {"cell": {"a": 5.652, "c": 11.156}, "sites": [["Zn", "4a", 0, 0, 0], ["Ge", "4b", 0, 0, 0.5], ["As", "8d", 0.2508, 0.25, 0.125]], "relaxed_in": "r²SCAN+D4", "starting_structure": "a measured one from the Crystallography Open Database"}, "notes_on_the_results": {"notes": ["Sound, from the elastic constants by the DFT code's r²SCAN+D4: in a polycrystal 4.95 km/s lengthwise and 2.88 in shear, from a bulk modulus of 72.0 GPa, a shear modulus of 44.6 GPa and a density of 5.37 g/cm³. Its acoustic impedance is 26.6 MRayl.", "The three waves' speeds in km/s are 4.59, 3.29 and 3.26 along a; 4.56, 3.29 and 3.29 along c. Over all directions they range from 2.37 to 5.27.", "Debye temperature: 336 K, from a mean speed of 3.17 km/s, which is over the single crystal's directions and weights the slowest waves most.", "Cahill's model gives 0.70 W/(m K) at 300 K for the conductivity that its lattice would have as a glass, which is roughly the least that it could have.", "Slack's formula gives 9.5 W/(m K) at 300 K, for 8 atoms in the primitive cell and a Grüneisen parameter of 1.47, which is only guessed from Poisson's ratio, 0.24. No scattering of phonons was calculated.", "A scan of these strained cells with the program dftd4 found no sharp step in D4."]}, "run_times": {"this_calculation": ["r²SCAN+D4 relaxation in a fixed cell for the elastic constants, 5 runs (8 atoms, 288 k-points): from 12 s (2 steps) to 3.4 min (5 steps) on 16 vCPUs, summing to 6.4 min.", "dftd4, D4 dispersion coefficients under strain (8 atoms): 1 s on 4 vCPUs (AMD EPYC).", "Together these used 1.7 vCPU-hours."]}}